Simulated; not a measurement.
{"formula": "V2Cr4Al3C3", "space_group": "C2/c", "property": "plasma frequency and Fermi velocity", "method": {"name": "r²SCAN", "program": "The DFT code and BoltzTraP2 26.3.1", "known_error": "In our tests on 28 metals, its plasma frequencies missed the measured ones by 13% in the median and were mostly too high, most of all in the magnets Fe and FeSn, at 1.7 and 2.6 times the measured."}, "notes": ["BoltzTraP2 interpolated the bands from 1587 irreducible k-points. The sums over the Fermi surface are at 300 K, without spin–orbit coupling. The plasma frequency is Drude's, unscreened. All electrons are taken to have one mean free path λ, which isn't calculated. Correlations that make electrons heavier are left out.", "These are the figures of the magnetic order that is given, and can change much with that order.", "The remaining notes are on the crystal's structure and ground state.", "r²SCAN puts the magnetic metals Cr, Fe and Co too low in energy beside many of their compounds, so one that has been made can seem unstable, most of all where that element is among its competing phases.", "r²SCAN can give a metal moments that are too large, or that the real one lacks, and can choose the wrong order."], "structure": {"cell": {"a": 8.604, "b": 4.966, "c": 13.208, "beta": 102.61}, "sites": [["V", "8f", 0.0547, 0.0841, 0.9134], ["Cr", "8f", 0.1114, 0.4174, 0.0845], ["Cr", "8f", 0.2215, 0.4162, 0.4156], ["Al", "4e", 0, 0.5706, 0.25], ["Al", "8f", 0.1726, 0.0891, 0.2499], ["C", "4c", 0.25, 0.25, 0], ["C", "8f", 0.0837, 0.2511, 0.4999]], "relaxed_in": "r²SCAN", "starting_structure": "a calculated one from the Open Quantum Materials Database"}, "values": {"plasma_frequency_eV": 2.06, "rms_fermi_velocity_1e5_m_per_s": 1.74, "resistivity_times_mean_free_path_1e-16_ohm_m2": 23.4, "lowest_plasma_frequency_eV": 0.85, "highest_plasma_frequency_eV": 2.52, "resistivity_times_mean_free_path_along_best_axis_1e-16_ohm_m2": 16.3, "resistivity_times_mean_free_path_along_worst_axis_1e-16_ohm_m2": 82.9}, "ground_state": {"method": "r²SCAN", "program": "dft", "energy_above_hull_meV_per_atom": 51, "magnetic_order": "antiferromagnetic"}, "notes_on_the_results": {"notes": ["The plasma frequency is 2.52 eV along b, 2.39 along a and 0.85 normal to the ab plane, with a root mean square of 2.06. On their own k-mesh, these sums have 0.62 states per eV and atom at the Fermi level.", "The resistivity times λ is 16.3 × 10⁻¹⁶ Ω m² along b, 18.3 along a and 82.9 normal to the ab plane, with a harmonic mean of 23.4."]}, "run_times": {"this_property": ["r²SCAN single point with band energies, 11 runs (24 atoms, 336 k-points, spin-polarised): from 2.2 min (bands at 82 k-points) to 6.0 min (bands at 320 k-points) on 16 vCPUs (AMD EPYC), summing to 44 min.", "BoltzTraP2, band interpolation and Boltzmann transport, 4 runs (24 atoms, 18 bands): from 7 s (82 irreducible k-points) to 17 s (1,587 irreducible k-points) on 4 vCPUs (AMD EPYC), summing to 40 s.", "Together these used 12 vCPU-hours."]}}